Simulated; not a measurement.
{"series": "Guests making the same hops into vacancies of amorphous Ta₃₆Si₁₄N₅₀, in which only the guest changes", "guest": "Pt", "host": "amorphous Ta₃₆Si₁₄N₅₀", "what": "One Pt atom on a site of Ta, hopping into a vacancy of that site's element beside it. A real glass needn't diffuse by vacancies, which can close up, above all when it's warm.", "method": "Plane-wave PAW DFT in our DFT code, in neutral cells at the host's own lattice, with a Gaussian smearing of 0.1 eV and no vibrational terms. r²SCAN relaxed the atoms to about 0.025 eV/Å, and ran climbing-image elastic bands to 0.06, at the one k-point (¼, ¼, ¼) and without the program's default test that a top has only one unstable direction. Its energies are single points with a search for lower electronic states, on a shifted 2×2×2 mesh, with a smooth cutoff centred on 570 eV, and are extrapolated to no smearing. PBEsol and RPBE have the same structures, scaled to the host's volume in that functional, with no relaxation or search of their own, so a very low barrier can come out negative. They start from r²SCAN's state, or for a foreign guest from V to Ni afresh, with a moment on it.", "search": "The learned potential PET-MAD-S 1.6 tried 24 random vacancies, each with up to three of its nearest like atoms. 20 stayed open at both ends of a hop with a barrier, and each took its easiest such hop. r²SCAN ran 12 of them for the host's own atom, and these are among those that it confirmed. So they aren't a fair sample of all its sites, and probably favour that atom over a guest. A guest starts from that atom's band. The potential also relaxed three bowed paths for it, and r²SCAN ran the lowest that went another way, if that was about as low. Other neighbours' hops, and the vacancy's way back round the guest, weren't tried.", "definitions": "The substitution energy is that of exchanging a host atom for the guest, with both elements as reservoirs. It and the binding count from any lower state to which the host relaxed once its atom was put back (host_settled_by_eV). A vacancy's formation energy is against its own element too. The binding is positive where the guest makes the vacancy cheaper to form. The barrier is the path's top over its start. The activation over the host's own atom is the guest's barrier, less that atom's on the same hop and less the binding. An element's reference is its crystal, relaxed in each functional: face-centred cubic Pt; body-centred cubic Ta. A rate is (kT/h) exp(−barrier/kT), with that prefactor assumed, for a guest that is already at the start. It ignores the hop back, and so is no rate of diffusion. Neighbours lie within 0.45 Å of the sum of the two covalent radii. Charges and volumes are Bader's, and are null where the program warned of unstable basins at or beside the guest, and for Be, whose charges proved erratic. Moments are Hirshfeld's, and in a host that is otherwise no magnet a small one on the cell alone may be an artefact. atoms_near lists those within 3.6 Å of the guest, by their x, y and z from it in Å. band is at the one k-point, and gives each image's distance of the guest from its start in Å, and its energy in eV. Of the other bands, an unfinished one was usually stopped as too high, so its top is no saddle, and one to no well ends under 0.05 eV below its top. band's_warnings are the program's own codes. estimated_change_at_a_relaxed_volume_eV comes from the pressures and the bulk modulus, and isn't included in any value.", "lab_check": "This sort of host hasn't been checked. In metallic glasses, changes between guests in the main method's mean activation over the host's own atom missed those in measured activation energies of diffusion by 105% of their size.", "known_errors": "Sites differ, and one guest's barriers in one host scatter by a median 60% of their mean. A missed path leaves a barrier too high. Twice as many bowed paths from another seed moved 48 barriers by a mean of 0.000 eV (0.0% of their mean size). Going from the one k-point to the mesh moved 1309 barriers of voids and vacancies by a mean of 0.05 eV (5% of their mean size), and a 3×3×3 mesh then moved 16 voids' barriers by a mean of 0.02 eV (1% of their mean size). VASP's r²SCAN, on the same structures, differed from 23 barriers by a mean of 0.005 eV (0.5% of their mean size). The test of a top's order left 13 voids' barriers unchanged, 12 of them in metallic glasses. Three more, in trial cells of nitrides, gave no comparison, as the repeat found a lower start. No larger cell was tried.", "the_host": {"cells": "3 periodic cells with no surface, chosen from four or five for a low energy and no strong Bragg peak, though so small a cell can be partly ordered or demixed. Learned potentials quenched them from the melt (NEP89, under 1 GPa, at about 500 K/ps; PET-MAD-S 1.6 at about 200 K/ps), with springs to keep hot anions from pairing. The learned PET-MAD-S 1.6 annealed each briefly and kept whichever of 320 or more local disturbances, swaps of unlike atoms among them, lowered it, and r²SCAN relaxed it to about zero stress. Such a glass can still settle further, and a deposited film can be more porous, less pure or crystalline.", "atoms_in_a_cell": {"N": 56, "Si": 16, "Ta": 40}, "in_r²SCAN_without_spin": {"density_g_cm3": 10.23, "one_cell's_rough_bulk_modulus_GPa": 190, "states_at_the_Fermi_level_per_eV_and_atom": 0.2}}, "over_the_hops": {"on_Ta_sites": {"substitution_energy_eV": {"count": 1, "mean": {"r²SCAN": 1.36, "PBEsol": 1.57, "RPBE": 1.34}, "methods'_agreement_beyond_0.05_eV": {"on_each_member's_sign": {"agree": 1, "disagree": 0}}}, "binding_to_the_vacancy_eV": null, "barrier_eV": {"count": 1, "mean": {"r²SCAN": 1.51, "PBEsol": 1.44, "RPBE": 1.36}, "methods'_agreement_beyond_0.05_eV": {"on_each_member's_sign": {"agree": 1, "disagree": 0}}}, "activation_over_the_host's_own_atom_eV": null}}, "hops": [{"hop": 1, "cell": 2, "between_sites_of": "Ta", "no_binding": "Beside the vacancy the guest led to an arrangement that is lower for the host's own atom too, and that gain would count as binding.", "doubts": ["Some of these results are doubtful; see the notes after them."], "barrier_eV": {"r²SCAN": 1.51, "PBEsol": 1.44, "RPBE": 1.36}, "end_over_start_eV": {"r²SCAN": 0.82, "PBEsol": 0.8, "RPBE": 0.79}, "substitution_energy_eV": {"r²SCAN": 1.36, "PBEsol": 1.57, "RPBE": 1.34}, "barrier_of_the_host's_own_atom_eV": {"r²SCAN": 1.01, "PBEsol": 0.99, "RPBE": 1.01}, "vacancy's_formation_energy_with_no_guest_eV": {"r²SCAN": 2.25, "PBEsol": 2.56, "RPBE": 1.8}, "log10_of_the_hop's_rate_per_s": {"100 °C": {"r²SCAN": -7.5, "PBEsol": -6.5, "RPBE": -5.4, "spread": 2.1}, "400 °C": {"r²SCAN": 1.9, "PBEsol": 2.4, "RPBE": 3.0, "spread": 1.1}}, "host_settled_by_eV": {"r²SCAN": 0.38}, "in_r²SCAN": {"with_no_vacancy": {"distance_from_the_site_Å": 0.2, "neighbours": {"N": {"count": 4, "shortest_Å": 2.06, "mean_Å": 2.23}, "Ta": {"count": 7, "shortest_Å": 2.63, "mean_Å": 3.04}}, "charge_e": -0.06, "volume_Å³": 17.4, "moment_μB": 0.0}, "at_the_start": {"neighbours": {"N": {"count": 3, "shortest_Å": 2.04, "mean_Å": 2.2}, "Ta": {"count": 6, "shortest_Å": 2.62, "mean_Å": 3.09}}, "charge_e": 0.04, "volume_Å³": 19.3, "moment_μB": 0.0, "atoms_near": "N 0.87 -1.51 1.06; N -0.91 1.27 -1.55; N -1.63 -1.44 -0.90; Ta 1.70 1.74 0.97; N 1.01 -0.95 -2.31; Ta 2.31 0.42 -1.58; N 1.73 2.37 -1.03; Si 0.03 -2.98 0.92; Ta 2.45 -0.81 1.86; N -2.01 1.10 2.21; Ta -2.55 0.16 -1.90; N 0.09 2.91 1.39; Ta -0.45 -2.20 -2.45; Ta -0.20 3.24 -1.07; Si -1.64 2.68 1.52; N 1.46 0.46 3.14; N 0.11 -3.50 -0.73"}, "at_the_top": {"neighbours": {"N": {"count": 3, "shortest_Å": 2.03, "mean_Å": 2.07}, "Si": {"count": 2, "shortest_Å": 2.69, "mean_Å": 2.8}, "Ta": {"count": 5, "shortest_Å": 2.88, "mean_Å": 3.12}}, "charge_e": 0.3, "volume_Å³": 19.5, "moment_μB": 0.0, "atoms_near": "N -0.80 -1.58 -0.99; N 1.34 -0.27 -1.54; N -0.38 0.95 1.86; N 1.92 1.83 0.38; Si 0.67 -1.79 -1.89; N -1.46 2.39 -0.52; Ta -0.16 -2.80 0.64; Si 1.02 1.95 1.89; Ta -2.28 1.39 1.31; N 0.25 -1.94 2.33; Ta 2.98 0.41 -0.81; Ta -2.79 -1.35 -0.42; N -2.60 -0.65 1.67; N 1.44 -2.96 -0.79; Ta -1.13 -0.46 3.29"}, "moving_most_across_the_top": "the guest", "at_the_end": {"neighbours": {"N": {"count": 4, "shortest_Å": 2.0, "mean_Å": 2.08}, "Si": {"count": 2, "shortest_Å": 2.67, "mean_Å": 2.67}, "Ta": {"count": 3, "shortest_Å": 2.97, "mean_Å": 3.16}}, "charge_e": 0.6, "volume_Å³": 19.3, "moment_μB": 0.0}, "jump_Å": 2.87, "neighbours_left_behind": 7, "other_atoms_that_moved_over_1_Å": [], "band": [[0.0, 0.0], [0.2, 0.51], [1.2, 0.28], [1.3, 0.3], [1.9, 0.76], [2.5, 0.11], [3.0, 1.09], [3.0, 1.58], [2.9, 0.9]], "moved_with_spin": false, "rise_in_the_cell's_pressure_from_start_to_top_GPa": 0.69, "estimated_change_at_a_relaxed_volume_eV": {"barrier": -0.01}}, "notes_on_the_results": {"doubts": ["The host settled by 0.4 eV around this guest, so its cell is no longer quite the one that other guests met.", "At the start, a host atom lies over 1 Å from its place in the hop of the host's own atom.", "At the end, a host atom lies over 1 Å from its place in the hop of the host's own atom."]}}], "run_times": ["r²SCAN relaxations and elastic bands in our DFT code, for a hop into a vacancy (111 atoms): 35 s on one H200.", "searches for lower electronic states, and single points in r²SCAN, PBEsol and RPBE, in our DFT code, 4 runs (111 to 112 atoms): 46 to 121 s each on one H200.", "a search for paths on the learned potential PET-MAD-S 1.6 (111 atoms): 580 s on 4 vCPUs (AMD EPYC).", "r²SCAN relaxations and elastic bands in our DFT code, for a hop into a vacancy (111 atoms): 3,261 s on 16 vCPUs (AMD EPYC 9755).", "searches for lower electronic states, and single points in r²SCAN, PBEsol and RPBE, in our DFT code, 3 runs (111 to 112 atoms): 1,418 to 6,685 s each on 16 vCPUs (AMD EPYC, Intel Xeon).", "r²SCAN relaxations in our DFT code, of a guest on the host's site (112 atoms): 388 s on 8 vCPUs (Intel Xeon).", "r²SCAN relaxation of an element's crystal in our DFT code, 2 runs (1 atoms): 10 to 21 s each on 8 vCPUs (AMD EPYC).", "PBEsol relaxation of an element's crystal in our DFT code, 2 runs (1 atoms): 7 to 16 s each on 8 vCPUs (AMD EPYC).", "RPBE relaxation of an element's crystal in our DFT code, 2 runs (1 atoms): 7 to 20 s each on 8 vCPUs (AMD EPYC)."]}